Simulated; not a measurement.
{"formula": "Pd3PtBi4", "space_group": "Cm", "property": "optical response and colour of a metal", "method": {"name": "r²SCAN", "program": "dft", "known_error": "In our tests on 21 metals, its reflectance near 633 nm missed the measured one by 4 percentage points in the median, but by 19 to 28 in copper, TiN and AuAl₂, and in an earlier test by 38 in VN."}, "notes": ["The spectrum is that of independent particles, without local fields or spin–orbit coupling. The free electrons' damping isn't calculated, but taken as 0.1 eV. The transitions between bands are smeared by 0.1 eV, and their lifetimes, which would smooth peaks and dips, are left out.", "A reflectance is a flat surface's at normal incidence, and the colour is that of its mirror reflection in daylight. They and ε are means over polarisations. The film is free-standing and has that mean ε, and the sunlight is AM1.5G. The sphere is far smaller than the wavelength, and a value for a range is a mean over photon energy.", "The lowest plasmon is taken as the first energy at which ε₁ rises through zero with an ε₂ under 2, or under 5 if that zero is sharp. The strongest peak of energy loss can lie far higher. Over 8 eV ε₁ often grazes zero, so the plasmon can be many eV wide, and another zero could have counted. Its energy hasn't been tested against measurement."], "values": {"unscreened_plasma_energy_of_free_electrons_eV": 4.93, "least_unscreened_plasma_energy_over_polarisations_eV": 4.51, "polarisation_of_plasmon_and_onset": "in the direction in which the crystal conducts best", "lowest_plasmon_eV": 11.1, "interband_onset_eV": null, "reflectance_percent": {"450 nm": 61, "550 nm": 64, "633 nm": 65, "650 nm": 64}, "permittivity_at_633_nm": {"ε1": -8.6, "ε2": 28}, "interband_ε2": {"0.5 eV": 114, "0.75 eV": 64, "1 eV": 46, "1.25 eV": 38, "1.5 eV": 33, "2 eV": 27, "3 eV": 14, "5 eV": 7.9}, "plasmonic_quality_−ε1/ε2_at_633_nm": 0.31, "colour_CIELAB": {"L*": 84, "a*": 0, "b*": 2, "C*": 2}, "sunlight_absorbed_by_an_opaque_piece_percent": 33, "daylight_through_a_10_nm_film_percent": 18, "width_of_hyperbolic_range_eV": 0.0, "absorption_of_a_small_sphere_in_water_um2_per_um3": {"400 to 700 nm": 13, "700 to 1350 nm": 3.9}, "mean_interband_ε2_from_800_to_2500_nm": 53}, "structure": {"cell": {"a": 7.357, "b": 8.67, "c": 5.67, "beta": 107.88}, "sites": [["Pd", "2a", 0, 0, 0], ["Pd", "4b", 0.05, 0.2537, 0.3453], ["Pt", "2a", 0.4101, 0, 0.0054], ["Bi", "2a", 0.3155, 0, 0.4678], ["Bi", "2a", 0.8351, 0, 0.4625], ["Bi", "4b", 0.1844, 0.2744, 0.8953]], "relaxed_in": "r²SCAN", "starting_structure": "a calculated one, made by putting other elements into a structure from the Materials Project or the Crystallography Open Database and relaxing it with the learned potential PET-OMat"}, "ground_state": {"method": "r²SCAN", "program": "dft", "energy_above_hull_meV_per_atom": 61, "magnetic_order": "none"}, "notes_on_the_results": {"notes": ["The free electrons' plasma energy is 4.93 eV (5.2 at 31° from a, 5.0 along b and 4.5 at 49° from c). The plasmon is given for light polarised in the direction in which the crystal conducts best. With the transitions between bands, the lowest plasmon lies at 11.10 eV, where that polarisation's ε₁ rises through zero and ε₂, with the free electrons' part, is 1.7.", "For light polarised in the direction in which the crystal conducts best, the ε₂ of the transitions between bands is already over 1 at 0.3 eV, the lowest energy that is looked at, so no onset is given. A clear window, in which it stays under 1 just above the plasmon, is looked for only where the plasmon lies under 5 eV.", "At 633 nm, depending on the polarisation, the reflectance runs from 63 to 68%, a contrast of 5 points.", "The absorption of a small sphere of it in water has no strong, clear peak between 0.5 and 5 eV, but rises to 67 μm² per μm³ by 5 eV. The sphere's plasmon needs ε₁ near −3.5 and a small ε₂."]}, "run_times": {"this_property": ["r²SCAN single point with independent-particle optics (8 atoms, 384 k-points, 96-point k-mesh for the optics, 138 bands, k·p interpolation between the k-points): 2.2 min on 4 vCPUs (AMD EPYC)."]}}